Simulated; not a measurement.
{"formula": "TiTaFe2Ir2Al2", "space_group": "P-4m2", "property": "Mössbauer parameters", "of": {"nucleus": "193Ir"}, "method": {"name": "r²SCAN", "program": "dft", "known_error": "These runs use the DFT code's usual PAW data, as the ground state did."}, "notes": ["The hyperfine field rests on the calculated magnetic order, leaves out its orbital and dipolar parts, which can be as large, and isn't given as a value. It has hardly been tested at this nucleus, and may be several times off.", "Spin–orbit coupling is left out, which can move the gradients at and beside Ta and Ir. In our tests it moved some heavy elements' by next to nothing, and Bi's in Bi₂Se₃ by over half.", "The gradients are those of the magnetic state, whose order, uneven filling of the orbitals or slight distortion can give a site a gradient or an asymmetry that the structure's symmetry forbids.", "Where the asymmetry is near 1, the signs and Vzz's axis say little.", "The remaining notes are on the crystal's structure and ground state.", "r²SCAN puts the magnetic metals Cr, Fe and Co too low in energy beside many of their compounds, so one that has been made can seem unstable, most of all where that element is among its competing phases.", "r²SCAN can give a metal moments that are too large, or that the real one lacks, and can choose the wrong order."], "structure": {"cell": {"a": 4.306, "c": 5.944}, "sites": [["Ti", "1a", 0, 0, 0], ["Ta", "1c", 0.5, 0.5, 0.5], ["Fe", "2g", 0, 0.5, 0.2483], ["Ir", "2g", 0, 0.5, 0.7518], ["Al", "1b", 0.5, 0.5, 0], ["Al", "1d", 0, 0, 0.5]], "relaxed_in": "r²SCAN", "starting_structure": "a calculated one from the Open Quantum Materials Database"}, "values": {"sites": {"Ir": {"isomer_shift_mm_per_s": 1.16, "quadrupole_splitting_mm_per_s": 0.28, "Vzz_1e21_V_per_m2": 1.63, "asymmetry": 0.82, "Vzz_axis": "at right angles to c", "contact_hyperfine_field_T": null}}}, "ground_state": {"method": "r²SCAN", "program": "dft", "energy_above_hull_meV_per_atom": 5, "magnetic_order": "antiferromagnetic"}, "notes_on_the_results": {"notes": ["The parameters are for atoms at rest. Velocities are for the γ ray of 73 keV. The splitting has the sign of eQVzz, for the ground level's tabulated quadrupole moment Q of +751 mb (Stone, IAEA, INDC(NDS)-0833, 2021).", "At Ir the calculation gives a contact hyperfine field of size 6.0 T.", "By Löwdin's projections in the DFT code, Ir's d orbitals hold 8.03 electrons, and dxy + dx²−y² − (dxz + dyz)/2 − dz² is −0.05, with z along the axis of Vzz. These counts move charge from anions to cations, so they compare only between sites with like neighbours, and to about 0.03 electron. A positive imbalance makes Vzz more positive, but uneven p orbitals, which aren't counted, often outweigh it.", "The isomer shift is against Ir metal, from the density at the nucleus by a straight line that is fitted to the measured shifts of 7 sites. So few sites make the known error itself unsure, and five of them are complex ions, which we calculated in salts of our own choice."]}, "run_times": {"this_property": ["r²SCAN single point with electric field gradients (16 atoms, 864 k-points, spin-polarised): 5.4 min on 16 vCPUs (Intel Xeon).", "r²SCAN single point with electric field gradients on a coarser k-mesh as a check (16 atoms, 432 k-points, spin-polarised): 1.9 min on 16 vCPUs (Intel Xeon).", "r²SCAN single point (16 atoms, 432 k-points, spin-polarised): 1.8 min on 16 vCPUs (AMD EPYC).", "Together these used 2.4 vCPU-hours."]}}